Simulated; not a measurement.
{"formula": "AgIn(SO4)2", "space_group": "C2/m", "property": "point defect", "of": {"defect": "C on O's site", "site": ["O", "4i", 0.2519, 0, 0.4375]}, "method": {"name": "HSE06 supercell at one k-point, with the atoms held where r²SCAN left them after a search in PBEsol, and corrected for its size", "program": "VASP 6.6.1, with our DFT code for the band gap and the permittivities, and pydefect 0.10.1 for the correction"}, "notes": ["VASP then ran HSE06 on six of the defect's structures and on the perfect cell, with the atoms held. Those are the states that were stable in r²SCAN or might become so, and the hybrid hasn't tested any other charge. The valence-band top is the perfect cell's highest level, moved by r²SCAN's step from its k-point to the true top, and the gap of 4.3 eV is HSE06's by our DFT code.", "Only the nearest neighbours are listed, so longer bonds may be left out.", "The remaining notes are on the crystal's structure and ground state.", "r²SCAN puts Cu's and Ag's filled d levels too high, so such a compound's gap is typically 0.8 to 1.5 eV too narrow, and can close."], "caution": "Some of these results are doubtful; see the notes after them.", "values": {"host_band_gap_eV": 4.31, "stable_charges": [2, 0, -1, -2], "further_charges_may_be_stable": true, "transition_levels": [{"charges": "+2/0", "above_valence_band_eV": 1.53, "below_conduction_band_eV": 2.78}, {"charges": "0/-1", "above_valence_band_eV": 3.17, "below_conduction_band_eV": 1.14}, {"charges": "-1/-2", "above_valence_band_eV": 3.23, "below_conduction_band_eV": 1.08}]}, "structure": {"cell": {"a": 8.226, "b": 5.336, "c": 7.407, "beta": 89.82}, "sites": [["Ag", "2a", 0, 0, 0], ["In", "2c", 0, 0, 0.5], ["S", "4i", 0.359, 0, 0.2761], ["O", "4i", 0.2519, 0, 0.4375], ["O", "4i", 0.2747, 0, 0.1057], ["O", "8j", 0.0336, 0.2733, 0.711]], "relaxed_in": "r²SCAN", "starting_structure": "a calculated one, made by putting other elements into a structure from the Materials Project or the Crystallography Open Database and relaxing it with the learned potential PET-OMat"}, "ground_state": {"method": "r²SCAN", "program": "our DFT code", "energy_above_hull_meV_per_atom": 4, "magnetic_order": "none"}, "notes_on_the_results": {"notes": ["Charges from +2 to −2 were calculated, in a supercell of 96 atoms whose images lie 11.1 Å apart. There, at one mean-value k-point, away from Γ, VASP relaxed 20 defect structures with PBEsol, and then, with r²SCAN, the best at each charge that the defect held. A relaxation stops, often at its first step in the second functional, once it is predicted to gain under 4 meV more in the first or 8 meV in the second, and that gain is counted. One that runs out of steps may have up to 50 meV left. The size correction (after Kumagai and Oba) uses a static permittivity of 5.7 to 12.8 by axis. Of three sites it is on the one that is lowest at a charge of −2, by 0.08 and 0.68 eV in PBEsol. Its other charges were started only there, and on another site its levels may differ.", "As the Fermi level rises through the gap, the defect's charge goes from +2 to 0, then −1, then −2. (+2/0) lies 1.53 eV above the valence-band top and 2.78 eV below the conduction-band bottom. It takes more than one electron at once, but there the charge +1 lies 0.07 eV higher, so near that a negative U isn't shown. (0/−1) lies 3.17 eV above the valence-band top and 1.14 eV below the conduction-band bottom. (−1/−2) lies 3.23 eV above the valence-band top and 1.08 eV below the conduction-band bottom.", "Counting from the valence-band top, the study from r²SCAN's energies, in the same gap, has (+2/+1) at 1.44 eV; (+1/0) at 1.52 eV; (0/−1) at 3.05 eV; (−1/−2) at 3.27 eV.", "At a charge of −2, it has 1 S at 1.72 Å and 3 In at 2.23 to 2.36 Å, where O had 1 S at 1.48 Å and 1 In at 2.12 Å, and lies 0.7 Å off the site, and 2 O atoms have moved 0.8 Å away from the defect's site. At a charge of −1, with one unpaired electron and 76% of the atoms' spin on one C and one O, it has 1 O at 1.32 Å and 1 In at 2.21 Å, where O had 1 S at 1.48 Å and 1 In at 2.12 Å (of which 1 S is now 1.77 Å away), and lies 0.6 Å off the site, and one S atom has moved 1.2 Å off its site. At a charge of 0, it has 1 O at 1.23 Å and 1 In at 2.29 Å, where O had 1 S at 1.48 Å and 1 In at 2.12 Å (of which 1 S is now 1.92 Å away), and lies 0.5 Å off the site, and one S atom has moved 1.4 Å off its site. At a charge of +2, it has 1 O at 1.14 Å, where O had 1 S at 1.48 Å and 1 In at 2.12 Å (of which 1 In is now 2.56 Å away and 1 S is now 3.03 Å away), and lies 0.7 Å off the site, and one S atom has moved 2.4 Å off its site.", "At a charge of +1, HSE06 leaves a force of 1.1 eV/Å, net of any in the perfect cell, on an atom of a localised state that misses being stable by 0.07 eV, so that state might gain up to some tenths of an eV by relaxing.", "The charge −1 is stable by only 0.03 eV, which is within this method's error, so it may not be stable at all. HSE06 often makes so wide a gap too narrow, by a few tenths of an eV or, in the widest, by over 2 eV, so levels may lie further from one edge or both than is given, and one just inside the true gap may be missed."], "on_the_method": {"known_error": "Only two deep acceptors' levels were checked, which were 0.06 and 0.13 eV deeper than measured."}}, "run_times": {"this_property": ["Our DFT code, r²SCAN single point (12 atoms, 63 k-points): 12 s on 4 vCPUs (Intel Xeon).", "Our DFT code, HSE06 single point with band energies (12 atoms, 63 k-points, bands at 2 k-points): 64 s on 16 vCPUs (Intel Xeon).", "Our DFT code, r²SCAN single point with band energies (12 atoms, 147 k-points, bands at 4 k-points): 20 s on 4 vCPUs (Intel Xeon).", "Our DFT code, r²SCAN DFPT Γ-point phonons, permittivity and Born charges with their ground state (12 atoms, 63 k-points, further k-points of its own for the field's response): 27 s on 16 vCPUs (AMD EPYC).", "pydefect, finite-size charge corrections, 32 runs: 2 to 4 s each on 4 vCPUs (AMD EPYC), summing to 79 s.", "Its runs, timed or not, include those on the perfect crystal, and the semilocal search for the defect's structures."]}}